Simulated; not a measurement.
{"formula": "La4RuAu3", "space_group": "Pm", "property": "surface energy and work function", "of": {"face": "(0 0 1)", "terminations": ["Au, with La at 1.16 Å beneath it as cut", "Au, with La at 1.25 Å beneath it as cut"]}, "method": {"name": "r²SCAN on a slab", "program": "dft", "known_error": "In our r²SCAN tests, work functions were 0.2 eV too low on average and up to 0.7 (37 faces of 16 crystals), and five elements' mean surface energies within 21% of measurement; compounds' are untested."}, "notes": ["The surface stress is rough: in our test on one face of a metal, it went from 0.8 to 1.9 N/m with the mesh and the thickness.", "The cut breaks 21.5 La–Au (3.17 to 3.32 Å) and 7.2 Au–Au (3.06 Å) bonds per nm², for the two new faces together.", "The slab's two sides differ, so its energy and stress are their means, and any pair of numbers is in the order of the terminations.", "The slab is bare and stoichiometric. A learned potential (PET-OMat) chose its cut and starting positions, from which r²SCAN relaxed it, with its middle held. A reconstruction may have been missed, and no other thickness was tried.", "The values leave out spin–orbit coupling."], "values": {"mean_surface_energy_J_per_m2": 0.88, "work_function_eV": [3.58, 3.55], "mean_tensile_surface_stress_averaged_over_directions_N_per_m": 0.4, "outer_atoms_move_out_from_slab_middle_A": [{"Au": -0.2}, {"Au": -0.24}]}, "structure": {"cell": {"a": 5.834, "b": 4.782, "c": 7.696, "beta": 92.89}, "sites": [["La", "1a", 0, 0, 0], ["La", "1a", 0.2498, 0, 0.5225], ["La", "1b", 0.5003, 0.5, 0.8651], ["La", "1b", 0.7194, 0.5, 0.3887], ["Ru", "1a", 0.6366, 0, 0.6453], ["Au", "1a", 0.5164, 0, 0.1508], ["Au", "1b", -0.0076, 0.5, 0.7376], ["Au", "1b", 0.2104, 0.5, 0.2261]], "relaxed_in": "r²SCAN", "starting_structure": "a guess, made by putting other elements into another crystal's structure, and relaxing or resizing it with learned potentials", "slab": {"atoms": 16, "thickness_A": 15.4, "surface_cell": {"a": 4.78, "b": 5.83, "gamma": 90.0}}}, "ground_state": {"method": "r²SCAN", "program": "dft", "energy_above_hull_meV_per_atom": 0, "magnetic_order": "none"}, "notes_on_the_results": {"notes": ["Another cut of this face gives 0.97 J/m², as the mean of its two sides."]}, "run_times": {"this_property": ["The learned potential PET-OMat, first guess at the structure, which DFT may not use (8 atoms): 13 s on 4 vCPUs (AMD EPYC).", "The learned potential PET-OMat, screening and relaxations of candidate slabs, 4 runs (at most 112 atoms): from 30 s (1 face) to 3.0 min (15 faces) on 16 vCPUs (Intel Xeon), summing to 5.2 min.", "r²SCAN relaxation in a fixed cell, 5 runs (cell with vacuum): from 58 s (16 atoms, 56 k-points, 5 steps) to 4.6 min (24 atoms, 35 k-points, 7 steps) on 16 vCPUs (Intel Xeon), summing to 14 min.", "r²SCAN single point, 9 runs: from 27 s (8 atoms, 1,120 k-points) to 5.5 min (24 atoms, 80 k-points, cell with vacuum) on 16 vCPUs, summing to 17 min.", "Together these used 9.9 vCPU-hours.", "These runs were for 5 cuts of its faces together."]}}